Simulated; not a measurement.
{"material": "amorphous SiO₂/largely crystalline HfO₂ with an oxide layer of 75% Mo and 25% V", "family": "dipole layers between amorphous silica and largely crystalline hafnia", "design": {"dopant": "V", "codopant": "Mo", "share": 75}, "added_cations_1e14_per_cm2": {"Mo": 5.44, "V": 1.81}, "method": "Learned potentials made this structure. NEP89 quenched the two films, and PET-MAD relaxed them, and then, with every mass set to 25 u, melted the middle of the stack at 5000 K, held it at 3200 K for 4.5 ps, cooled it to 1400 K in 9 ps and then to 100 K, and relaxed it. r²SCAN at 500 eV (PAW, Γ point, dipole correction) then relaxed it for up to 12 steps, towards 0.12 eV/Å. Atoms tagged 0 stayed where the potentials put them, and those tagged 2 moved as one body. The undoped stacks' and crystalline oxides' values were calculated beforehand in the DFT code, with the same PAW files. A threshold shift is the vacuum step of a blank, which is the same stack with a layer of HfO₂, less this stack's.", "check_against_measurements": "This method missed its check: for six elements, differences between mean shifts were 0.32 V off, where 0.25 was allowed and predicting no change gives 0.44. That supports a large change's direction, and not its size. The other quantities are unchecked. No measured shift was compared for Mo. No measured shift was compared for V.", "limits": "There is no silicon channel, gate metal or fixed charge, and the layer was put at the interface by hand. The potentials have no explicit long-range electrostatics. PET-MAD's energies favour large dipoles more than r²SCAN's do, so it probably exaggerates differences between layers. The slab's free faces can set its gap. The melt's height is fixed by an assumed volume for each oxide, which the added thickness mostly repeats.", "note": "This is one small glass. Its step scatters from glass to glass by 0.6 to 1.2 V, depending on the layer, so only the mean of many is a prediction. A state's shares are as the DFT code divides it among the atoms, and another division would give other shares.", "zero_of_the_shifts": "The blank only adds HfO₂ to HfO₂, which should shift nothing, yet its vacuum step lies 0.26 ± 0.05 V from that of the stack with no layer, for an unknown cause. So the zero of these shifts is unsure by about that much, and those from the blank were mostly more negative than the measured ones. This layer's mean shift is negative from the blank and positive from the stack with no layer, so the calculation doesn't show which way it moves a threshold.", "threshold_shift_of_all_cells_V": {"mean": -0.216, "standard_error": 0.086, "cells": 121, "mean_from_the_stack_with_no_layer": 0.033}, "r2SCAN": {"vacuum_step_hafnia_less_silica_eV": -1.433, "slab_gap_eV": 2.129, "highest_filled_state_shares": {"O": 0.95, "Si": 0.0, "Hf": 0.05, "Mo": 0.0, "V": 0.0}, "lowest_empty_state_shares": {"O": 0.35, "Si": 0.0, "Hf": 0.04, "Mo": 0.61, "V": 0.01}, "threshold_shift_V": -0.028, "largest_force_left_eV_per_angstrom": 0.077, "dopants": {"Mo": {"effective_coordination_number": 3.9, "oxygen_bond_angstrom": 1.794, "share_of_its_oxygens_on_Si": 0.04, "share_of_its_oxygens_on_Hf": 0.46}, "V": {"effective_coordination_number": 3.63, "oxygen_bond_angstrom": 1.704, "share_of_its_oxygens_on_Si": 0.38, "share_of_its_oxygens_on_Hf": 0.25}}, "Si_O_Si_bridges": 46, "oxygens_on_one_Si": 4, "O_O_bonds": 0}, "structure_from_the_learned_potentials": {"cell_angstrom": [10.5, 10.5, 31.0], "elements": "O Si O O O O O O O O O O O Si Si Si O O Si Si O O O O Si Si O Si Si O Si O Si O O O O Si O Si Si O O O Si O O O O O Si O O O O O O O Si O Si O Si O O Si Si Si Si O O O Hf O O Hf Hf O O O O O O O O O O O O Hf O O O Hf O Hf O O O O O O Hf O Hf O O Hf Hf Hf O O Hf O O O Hf Hf O O O O Hf O Hf Hf O Hf O Hf O Hf O O Hf Hf O O O Hf O O O Hf O Mo O O V O O O O Mo O O O O O O O O Mo V O Mo O Mo O O O O Mo O O", "tags": "0110011100010000110011011111000110010011100000101001011000011110001100111112112222211121222111121121222111221121222211221121212211222112221112121111111111111111111111111111111", "positions_angstrom": [[9.02, 7.674, 6.275], [6.453, 7.76, 13.967], [3.481, 7.567, 10.596], [6.569, 7.898, 8.884], [5.704, 0.952, 7.926], [2.936, 8.545, 12.825], [6.647, 6.455, 12.987], [2.228, 1.801, 9.985], [7.184, 9.766, 6.337], [5.627, 4.313, 5.708], [6.888, 3.154, 7.593], [1.166, 3.42, 11.927], [9.786, 10.264, 6.234], [10.114, 6.482, 6.613], [3.222, 9.884, 6.555], [6.782, 3.162, 5.965], [3.894, 0.896, 21.026], [10.247, 8.735, 12.625], [4.653, 4.762, 6.974], [9.652, 3.538, 6.249], [5.692, 5.986, 10.572], [0.805, 7.754, 10.496], [3.261, 10.345, 8.107], [5.607, 2.598, 10.002], [5.586, 5.56, 12.12], [2.105, 6.895, 10.101], [2.296, 9.855, 10.422], [10.08, 7.553, 11.513], [9.175, 4.836, 8.871], [6.327, 1.685, 5.474], [5.993, 0.391, 6.402], [7.23, 9.879, 10.58], [3.358, 9.009, 11.307], [0.166, 2.249, 6.108], [3.303, 5.57, 6.55], [10.326, 6.015, 12.094], [5.41, 5.811, 7.94], [2.508, 6.942, 6.967], [4.764, 9.755, 11.369], [5.304, 2.524, 11.614], [7.831, 8.711, 9.629], [2.224, 7.022, 8.559], [3.272, 8.268, 6.474], [9.987, 6.098, 8.205], [8.67, 9.215, 6.765], [1.891, 0.118, 5.933], [8.704, 7.745, 10.641], [4.352, 3.371, 7.811], [6.149, 1.241, 12.189], [10.084, 5.055, 5.802], [0.534, 0.724, 6.637], [9.883, 4.33, 10.22], [1.067, 7.062, 6.255], [1.49, 0.901, 12.473], [5.795, 3.95, 12.247], [8.748, 9.251, 8.387], [8.274, 3.358, 5.393], [9.363, 3.619, 7.832], [5.638, 2.512, 8.399], [3.718, 2.374, 11.969], [6.26, 10.14, 11.864], [4.877, 7.769, 14.435], [0.541, 4.764, 11.256], [4.597, 10.316, 5.834], [0.81, 0.624, 8.266], [6.348, 6.304, 9.14], [2.147, 2.138, 11.59], [3.594, 7.253, 13.582], [2.168, 0.381, 9.156], [7.698, 5.417, 9.135], [6.696, 9.161, 13.119], [1.882, 5.376, 10.564], [8.721, 3.525, 17.906], [6.829, 6.104, 21.037], [4.493, 5.735, 19.425], [1.923, 0.836, 25.174], [2.047, 10.407, 21.459], [1.527, 6.515, 20.547], [3.672, 7.234, 25.606], [3.672, 10.041, 25.547], [7.17, 10.043, 25.554], [7.174, 1.985, 25.605], [3.672, 4.792, 25.552], [0.332, 1.026, 21.64], [3.654, 8.977, 21.965], [3.758, 6.181, 21.762], [8.912, 4.838, 23.598], [9.186, 6.721, 20.688], [8.921, 7.56, 23.79], [8.921, 0.838, 25.177], [5.421, 10.086, 23.593], [3.673, 3.604, 17.91], [2.947, 3.612, 14.616], [5.496, 10.03, 21.406], [2.12, 3.608, 19.909], [1.922, 6.086, 25.179], [9.898, 4.304, 19.404], [1.755, 8.745, 16.014], [8.911, 10.087, 23.592], [7.425, 1.973, 18.142], [7.17, 4.794, 25.56], [5.421, 4.838, 23.597], [5.423, 0.837, 25.178], [7.23, 8.869, 21.879], [5.29, 4.816, 21.406], [2.019, 9.017, 20.039], [3.672, 1.982, 25.604], [0.173, 3.423, 24.078], [0.313, 2.497, 20.076], [2.038, 4.843, 21.537], [1.92, 4.834, 23.596], [5.027, 3.105, 20.085], [3.674, 8.672, 24.076], [1.923, 2.308, 23.787], [5.422, 7.559, 23.793], [1.92, 10.083, 23.591], [3.482, 7.559, 20.322], [0.161, 8.017, 20.277], [0.17, 10.042, 25.544], [0.173, 7.234, 25.604], [5.346, 8.346, 20.166], [0.233, 9.018, 21.986], [0.173, 8.671, 24.074], [6.204, 0.371, 19.544], [7.172, 3.428, 24.081], [8.939, 0.119, 21.596], [7.174, 7.236, 25.607], [3.673, 3.423, 24.078], [0.15, 3.906, 21.825], [8.655, 4.809, 21.039], [0.174, 1.983, 25.603], [8.921, 6.088, 25.182], [5.424, 2.31, 23.792], [7.053, 3.646, 21.911], [7.407, 7.823, 20.08], [5.423, 6.087, 25.182], [8.922, 2.311, 23.79], [0.171, 4.792, 25.55], [6.927, 8.85, 18.269], [6.898, 2.215, 20.2], [3.627, 3.667, 22.049], [1.922, 7.557, 23.789], [4.82, 5.677, 16.563], [7.172, 8.677, 24.078], [8.983, 9.318, 20.04], [7.132, 0.026, 17.753], [4.118, 5.999, 12.681], [8.937, 10.427, 17.149], [8.448, 6.593, 16.45], [8.185, 4.941, 16.45], [3.998, 1.175, 18.181], [9.352, 0.728, 12.065], [1.893, 5.369, 16.823], [1.266, 7.471, 16.975], [8.262, 6.937, 18.046], [2.359, 6.562, 14.41], [7.442, 7.532, 15.257], [1.312, 1.313, 16.375], [0.326, 4.375, 14.464], [6.164, 0.146, 16.396], [8.873, 1.949, 20.546], [7.483, 4.116, 19.454], [1.854, 4.837, 14.98], [10.472, 0.017, 12.901], [10.165, 2.083, 18.188], [3.726, 5.354, 17.8], [1.869, 1.167, 19.706], [10.132, 1.155, 16.278], [9.279, 2.654, 15.937], [10.054, 0.286, 14.603], [0.296, 8.214, 18.22], [7.009, 0.905, 21.825], [3.5, 2.113, 19.46], [10.208, 6.791, 16.112], [2.812, 7.156, 18.155]]}, "structure_after_r2SCAN": {"cell_angstrom": [10.5, 10.5, 31.0], "elements": "O Si O O O O O O O O O O O Si Si Si O O Si Si O O O O Si Si O Si Si O Si O Si O O O O Si O Si Si O O O Si O O O O O Si O O O O O O O Si O Si O Si O O Si Si Si Si O O O Hf O O Hf Hf O O O O O O O O O O O O Hf O O O Hf O Hf O O O O O O Hf O Hf O O Hf Hf Hf O O Hf O O O Hf Hf O O O O Hf O Hf Hf O Hf O Hf O Hf O O Hf Hf O O O Hf O O O Hf O Mo O O V O O O O Mo O O O O O O O O Mo V O Mo O Mo O O O O Mo O O", "tags": "0110011100010000110011011111000110010011100000101001011000011110001100111112112222211121222111121121222111221121222211221121212211222112221112121111111111111111111111111111111", "positions_angstrom": [[9.02, 7.674, 6.275], [6.414, 7.886, 13.891], [3.474, 7.607, 10.58], [6.569, 7.898, 8.884], [5.704, 0.952, 7.926], [2.954, 8.641, 12.783], [6.636, 6.531, 12.989], [2.24, 1.804, 9.989], [7.184, 9.766, 6.337], [5.627, 4.313, 5.708], [6.888, 3.154, 7.593], [1.154, 3.45, 11.929], [9.786, 10.264, 6.234], [10.114, 6.482, 6.613], [3.222, 9.884, 6.555], [6.782, 3.162, 5.965], [3.551, 1.284, 20.96], [10.251, 8.8, 12.623], [4.653, 4.762, 6.974], [9.652, 3.538, 6.249], [5.687, 6.018, 10.575], [0.783, 7.778, 10.484], [3.261, 10.345, 8.107], [5.594, 2.639, 9.999], [5.584, 5.616, 12.125], [2.093, 6.927, 10.1], [2.238, 9.863, 10.415], [10.066, 7.607, 11.516], [9.175, 4.836, 8.871], [6.327, 1.685, 5.474], [5.993, 0.391, 6.402], [7.205, 9.949, 10.5], [3.353, 9.062, 11.26], [0.166, 2.249, 6.108], [3.303, 5.57, 6.55], [10.305, 6.065, 12.095], [5.41, 5.811, 7.94], [2.508, 6.942, 6.967], [4.736, 9.851, 11.252], [5.286, 2.59, 11.606], [7.816, 8.735, 9.616], [2.224, 7.022, 8.559], [3.272, 8.268, 6.474], [9.987, 6.098, 8.205], [8.67, 9.215, 6.765], [1.891, 0.118, 5.933], [8.68, 7.803, 10.665], [4.352, 3.371, 7.811], [6.134, 1.303, 12.162], [10.084, 5.055, 5.802], [0.534, 0.724, 6.637], [9.882, 4.353, 10.228], [1.067, 7.062, 6.255], [1.481, 0.947, 12.49], [5.782, 4.006, 12.255], [8.748, 9.251, 8.387], [8.274, 3.358, 5.393], [9.363, 3.619, 7.832], [5.638, 2.512, 8.399], [3.703, 2.44, 11.975], [6.227, 10.224, 11.766], [4.856, 7.876, 14.391], [0.525, 4.804, 11.27], [4.597, 10.316, 5.834], [0.81, 0.624, 8.266], [6.348, 6.304, 9.14], [2.139, 2.173, 11.587], [3.585, 7.343, 13.538], [2.168, 0.381, 9.156], [7.698, 5.417, 9.135], [6.653, 9.242, 13.006], [1.876, 5.419, 10.6], [8.404, 3.805, 17.782], [6.513, 6.456, 20.915], [4.246, 6.088, 19.4], [1.56, 1.232, 25.057], [1.687, 10.78, 21.359], [1.187, 6.882, 20.37], [3.309, 7.631, 25.489], [3.309, 10.438, 25.43], [6.808, 10.44, 25.437], [6.811, 2.382, 25.488], [3.31, 5.189, 25.435], [-0.039, 1.383, 21.553], [3.296, 9.362, 21.858], [3.383, 6.558, 21.673], [8.55, 5.236, 23.481], [8.866, 7.089, 20.579], [8.559, 7.957, 23.674], [8.559, 1.235, 25.06], [5.058, 10.484, 23.476], [3.487, 3.981, 17.859], [2.832, 3.808, 14.786], [5.136, 10.413, 21.296], [1.778, 3.989, 19.749], [1.56, 6.483, 25.062], [9.558, 4.628, 19.277], [1.68, 9.008, 15.812], [8.549, 10.484, 23.476], [7.08, 2.271, 18.01], [6.808, 5.191, 25.443], [5.059, 5.235, 23.48], [5.061, 1.234, 25.061], [6.911, 9.259, 21.754], [4.957, 5.185, 21.325], [1.681, 9.386, 19.942], [3.31, 2.379, 25.487], [-0.189, 3.82, 23.962], [-0.046, 2.836, 19.967], [1.675, 5.232, 21.413], [1.557, 5.231, 23.479], [4.706, 3.451, 20.021], [3.312, 9.069, 23.959], [1.561, 2.705, 23.67], [5.06, 7.956, 23.676], [1.557, 10.48, 23.474], [3.144, 7.941, 20.243], [-0.185, 8.398, 20.105], [-0.192, 10.439, 25.427], [-0.189, 7.631, 25.487], [5.015, 8.708, 20.1], [-0.132, 9.364, 21.844], [-0.19, 9.068, 23.958], [5.856, 0.688, 19.419], [6.81, 3.825, 23.964], [8.576, 0.467, 21.472], [6.811, 7.633, 25.49], [3.311, 3.82, 23.961], [-0.2, 4.283, 21.703], [8.312, 5.177, 20.903], [-0.188, 2.38, 25.486], [8.558, 6.485, 25.065], [5.062, 2.707, 23.676], [6.714, 4.024, 21.787], [7.07, 8.188, 19.983], [5.061, 6.484, 25.066], [8.56, 2.708, 23.674], [-0.191, 5.189, 25.433], [6.556, 9.114, 18.129], [6.563, 2.562, 20.057], [3.254, 4.046, 21.915], [1.56, 7.954, 23.672], [4.728, 6.046, 16.572], [6.809, 9.074, 23.962], [8.64, 9.687, 19.878], [6.76, 0.31, 17.65], [4.118, 6.068, 12.677], [8.556, 10.718, 16.991], [8.386, 6.923, 16.378], [8.032, 5.292, 16.37], [3.589, 1.552, 18.14], [9.4, 0.755, 11.866], [1.741, 5.727, 16.812], [1.148, 7.845, 16.887], [8.178, 7.362, 17.945], [2.313, 6.699, 14.332], [7.416, 7.829, 15.174], [0.977, 1.522, 16.336], [0.232, 4.524, 14.467], [5.755, 0.454, 16.329], [8.526, 2.284, 20.423], [7.153, 4.448, 19.307], [1.73, 5.05, 15.011], [10.428, 0.097, 12.85], [9.829, 2.371, 18.088], [3.57, 5.724, 17.747], [1.534, 1.54, 19.656], [9.801, 1.401, 16.15], [8.988, 2.911, 15.8], [9.839, 0.502, 14.478], [0.158, 8.703, 18.038], [6.646, 1.28, 21.701], [3.147, 2.53, 19.409], [10.134, 7.07, 16.021], [2.665, 7.566, 18.064]]}, "run_times": ["melt and quench of 2 cells with the learned potential PET-MAD, 64 runs (175 atoms): 3,344 to 6,126 s each on 4 vCPUs (AMD EPYC, Intel Xeon).", "r²SCAN relaxation, 128 runs (175 atoms): 108 to 1,922 s each on 16 vCPUs (AMD EPYC, Intel Xeon).", "HSE06 single point, 3 runs (175 atoms): 608 to 1,364 s each on 16 vCPUs (AMD EPYC, Intel Xeon)."]}